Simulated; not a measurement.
{"formula": "La4Mg3", "space_group": "I4/mmm", "property": "Bader charges", "method": {"name": "r²SCAN, with Bader's analysis of the density", "program": "our DFT code", "known_error": "In our tests on over 100 crystals, our DFT code's and VASP's mean charges of an element differed by 0.01 e in the median, and by about 0.3 e at most, in perchlorates, where our DFT code's match a calculation with all the electrons."}, "notes": ["Sites are numbered by element in the order of the structure's list, and are given only where an element's atoms differ by 0.05 e or more.", "A Bader charge is not an oxidation state: in a salt it's usually smaller, and in an alloy it also counts how the atoms share the space.", "Our own script averages the atoms' charges, and gives any maximum of the density on a bond between two like atoms of a non-metal or metalloid to those atoms.", "Electrons between the atoms, as in an electride, count as an atom's unless the density has a maximum there."], "structure": {"cell": {"a": 3.601, "c": 34.423}, "sites": [["La", "4e", 0, 0, 0.1528], ["La", "4e", 0, 0, 0.4301], ["Mg", "2a", 0, 0, 0], ["Mg", "4e", 0, 0, 0.2758]], "relaxed_in": "r²SCAN", "starting_structure": "a calculated one from the Alexandria database"}, "values": {"mean_charges_e": {"La": 0.22, "Mg": -0.29}, "charges_of_unlike_sites_e": {"La1": 0.24, "La2": 0.19, "Mg1": -0.39, "Mg2": -0.24}, "mean_basin_volumes_Å3": {"La": 35.3, "Mg": 27.3}}, "ground_state": {"method": "r²SCAN", "program": "our DFT code", "energy_above_hull_meV_per_atom": 71, "magnetic_order": "none"}, "run_times": {"this_property": ["Our DFT code, r²SCAN single point with Bader charges (7 atoms, 400 k-points): 19 s on 4 vCPUs (AMD EPYC)."]}}